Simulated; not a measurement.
{"material": "amorphous La₅₁Hf₃₉Zr₁₀ oxynitride with 10% N", "family": "amorphous high-κ oxides", "design": {"base": "La", "second": "Hf", "second_percent": 39, "third": "Zr", "third_percent": 10, "fourth": null, "fourth_percent": 0, "nitrogen": 10}, "nominal_atomic_percent": {"Hf": 14.65, "La": 19.16, "N": 6.24, "O": 56.19, "Zr": 3.76}, "method": "One cell of this glass, which learned potentials quenched from the melt and DFT then relaxed. One cell's values scatter about the glass's. Springs kept the hot anions from pairing. So fast a quench leaves more disorder than a real glass has, and the composition may really crystallise or unmix. VASP then calculated the cells in r²SCAN+rVV10 at one k-point, without spin. A cell counts as relaxed if no force is over 0.15 eV/Å. A learned potential proposes how the ions follow a strain or a field, and directions in which it slides are pinned. That can leave one cell's modulus a fifth too high. The moduli are Voigt's averages, an upper bound. Neighbours are counted within 1.32 times the cation's usual distance to its three nearest anions, and their means are over the cations. The mean bond length averages each kind of bond's median. The formation energy is from the elements' crystals and molecules, whose runs had their own cutoff and k-meshes, with no correction. The electrons' responses are plain r²SCAN's. The spectrum is of independent electrons on a finer mesh, with the empty bands raised by HSE06's shift. Tauc's line is fitted where α is 30,000 to 200,000 per cm, and no gap is given where it ends well below the cells' lowest transitions. The index is at 633 nm, from ε∞ in a finite field, with that spectrum's dispersion.", "check_against_measurements": {"summary": "Against measurements on dense films and bulk glasses of oxides and oxynitrides, this method's mean error, and its root-mean-square error in a change, were: density 1% low and 5% (45 cases); Young's modulus 18% low and 21% (29 cases); index 1% high and 3% (34 cases); dielectric constant κ 3% low and 37% (76 cases); Tauc gap 13% low and 23% (31 cases, and 1 with no value). Over amorphous materials of all sorts, they were 1% high and 2% for 50 bond lengths, and 1% high and 13% for 53 coordination numbers. No formation energy or thermal conductivity was compared.", "properties": {"density": {"bar": "met", "least_change_taken_as_resolved": "12%"}, "Young's modulus": {"bar": "missed, with an error in a change of 21% (23% among films), against a bar of 11% and 64% for predicting no change", "least_change_taken_as_resolved": "26%"}, "refractive index": {"bar": "missed, with an error in a change of 4.1% among films, against a bar of 3.5% and 19% for predicting no change", "least_change_taken_as_resolved": "7%"}, "dielectric constant κ": {"bar": "missed, with an error in a change of 37% (45% among films), against a bar of 15% and 90% for predicting no change", "least_change_taken_as_resolved": "57%"}, "Tauc gap": {"bar": "missed, with an error in a change of 23%, against a bar of 9% and 39% for predicting no change", "least_change_taken_as_resolved": "26%"}, "mean bond length": {"bar": "missed, with an error in a change of 2.7% among films, against a bar of 2% and 22% for predicting no change", "least_change_taken_as_resolved": "4%"}, "mean coordination number": {"bar": "missed, with an error in a change of 13% (15% among films), against a bar of 10% and 69% for predicting no change", "least_change_taken_as_resolved": "17%"}}}, "known_limit": "In the comparison with measurements, five of nine films with much La or Zr had a calculated κ of 1.6 to 1.8 times the measured one, though two of LaLuO₃ had a third too little. So a rise in κ that comes from adding either may not be real.", "atoms_in_the_cell": {"Hf": 14, "La": 18, "N": 6, "O": 54, "Zr": 4}, "density_g_per_cm3": 7.03, "youngs_modulus_gpa": 105.265, "mean_coordination": 6.306, "mean_bond_length_angstrom": 2.312, "formation_energy_ev_per_atom": -3.526, "static_dielectric_constant": 20.721, "refractive_index": 2.097, "tauc_gap_ev": 4.109, "bulk_modulus_gpa": 103.215, "shear_modulus_gpa": 39.573, "electronic_dielectric_constant": 4.237, "hse06_gap_between_levels_at_gamma_ev": 4.297, "failures": [], "structure_from_the_learned_potential": {"cubic_cell_side_angstrom": 11.437, "positions_angstrom": {"Hf": [[7.969, 6.066, 0.844], [5.335, 9.063, 5.606], [2.093, 10.907, 0.532], [4.99, 1.779, 8.039], [0.31, 7.351, 8.471], [11.287, 10.408, 7.387], [5.879, 0.624, 5.258], [10.321, 4.23, 2.333], [0.503, 10.411, 3.175], [2.308, 7.292, 6.086], [7.346, 6.567, 3.913], [1.846, 6.69, 2.926], [1.214, 1.412, 8.951], [7.604, 10.599, 7.535]], "La": [[0.504, 4.114, 6.182], [4.099, 5.05, 8.599], [6.954, 2.779, 2.907], [0.188, 4.737, 10.722], [10.018, 9.332, 10.806], [3.736, 9.891, 8.559], [10.371, 7.664, 4.839], [2.396, 0.74, 5.67], [6.778, 0.039, 11.065], [1.987, 2.914, 2.554], [10.01, 1.494, 4.84], [10.241, 1.152, 0.736], [6.736, 7.624, 9.376], [4.606, 5.314, 1.013], [7.546, 4.645, 6.723], [7.897, 10.425, 3.044], [9.474, 1.969, 8.353], [4.212, 4.427, 4.958]], "N": [[4.476, 0.339, 6.727], [5.145, 10.477, 4.033], [4.806, 1.844, 3.962], [2.186, 0.091, 2.732], [1.779, 1.126, 10.972], [3.082, 2.38, 8.778]], "O": [[0.429, 5.553, 1.99], [9.492, 3.192, 6.361], [6.556, 4.666, 4.389], [5.927, 7.325, 5.064], [0.652, 8.425, 3.215], [6.773, 4.073, 1.077], [6.025, 6.031, 7.934], [1.753, 11.042, 7.838], [0.18, 10.403, 1.048], [11.231, 3.459, 3.954], [11.312, 2.81, 9.531], [6.431, 6.65, 2.053], [0.126, 3.078, 1.093], [5.286, 3.472, 6.944], [9.239, 2.475, 2.408], [7.128, 10.212, 5.606], [4.513, 7.831, 10.082], [7.883, 10.016, 9.448], [2.838, 5.416, 6.654], [3.122, 4.947, 2.835], [0.798, 6.242, 4.919], [3.212, 7.148, 4.362], [9.469, 11.166, 6.871], [3.486, 8.935, 6.384], [10.154, 11.323, 3.077], [8.673, 10.692, 0.737], [5.976, 9.225, 7.639], [8.321, 1.808, 10.734], [9.379, 4.665, 0.239], [0.348, 10.805, 5.233], [8.704, 6.299, 5.503], [2.277, 9.531, 10.541], [8.498, 8.277, 3.559], [7.731, 1.156, 4.498], [3.832, 2.98, 0.972], [2.317, 7.426, 8.431], [0.435, 7.28, 10.476], [0.407, 1.724, 6.968], [4.916, 0.366, 9.581], [6.651, 5.696, 10.71], [0.553, 8.387, 6.615], [4.096, 0.015, 0.564], [5.554, 2.948, 9.964], [10.955, 0.024, 9.184], [7.034, 1.041, 7.597], [2.822, 5.417, 10.632], [2.294, 2.986, 4.999], [10.387, 8.873, 8.479], [8.271, 3.945, 8.84], [8.856, 5.586, 2.717], [8.524, 7.651, 11.247], [2.862, 7.324, 1.285], [11.323, 5.505, 8.173], [6.405, 0.579, 1.868]], "Zr": [[3.756, 1.808, 10.789], [4.446, 0.309, 2.642], [7.359, 3.637, 10.555], [2.607, 7.502, 10.731]]}}, "structure_relaxed_by_dft": {"cubic_cell_side_angstrom": 11.424, "positions_angstrom": {"Hf": [[7.96, 6.054, 0.869], [5.341, 9.03, 5.605], [2.042, 10.897, 0.51], [5.047, 1.734, 8.069], [0.268, 7.423, 8.447], [11.289, 10.477, 7.324], [5.845, 0.591, 5.193], [10.311, 4.22, 2.342], [0.478, 10.38, 3.169], [2.286, 7.288, 6.111], [7.335, 6.555, 3.913], [1.862, 6.672, 2.94], [1.255, 1.437, 8.924], [7.623, 10.553, 7.564]], "La": [[0.496, 4.081, 6.223], [4.098, 5.011, 8.619], [6.878, 2.743, 2.869], [0.204, 4.752, 10.713], [9.973, 9.301, 10.794], [3.717, 9.838, 8.534], [10.363, 7.605, 4.848], [2.424, 0.754, 5.625], [6.806, 0.122, 10.935], [2.011, 2.939, 2.56], [9.977, 1.497, 4.828], [10.239, 1.136, 0.774], [6.704, 7.588, 9.372], [4.605, 5.351, 0.993], [7.551, 4.611, 6.705], [7.864, 10.405, 2.991], [9.485, 1.974, 8.363], [4.212, 4.51, 4.976]], "N": [[4.531, 0.314, 6.727], [5.159, 10.408, 3.992], [4.72, 1.779, 3.923], [2.137, 0.11, 2.729], [1.738, 1.149, 10.952], [3.14, 2.401, 8.795]], "O": [[0.465, 5.522, 2.0], [9.484, 3.195, 6.365], [6.551, 4.644, 4.349], [5.917, 7.282, 5.076], [0.682, 8.398, 3.234], [6.816, 4.12, 1.103], [6.014, 5.99, 7.908], [1.772, 11.037, 7.82], [0.139, 10.373, 1.043], [11.225, 3.443, 3.961], [11.424, 2.961, 9.313], [6.42, 6.675, 2.055], [0.115, 3.084, 1.087], [5.35, 3.394, 6.935], [9.199, 2.488, 2.431], [7.093, 10.242, 5.621], [4.479, 7.75, 10.075], [7.865, 9.924, 9.465], [2.848, 5.419, 6.708], [3.157, 4.951, 2.834], [0.822, 6.214, 4.919], [3.232, 7.082, 4.398], [9.436, 11.216, 6.861], [3.477, 8.93, 6.34], [10.105, 11.293, 3.073], [8.634, 10.679, 0.713], [5.979, 9.18, 7.626], [8.424, 1.841, 10.741], [9.369, 4.662, 0.24], [0.339, 10.805, 5.202], [8.673, 6.285, 5.504], [2.245, 9.511, 10.52], [8.473, 8.288, 3.593], [7.674, 1.225, 4.536], [3.845, 3.019, 0.96], [2.279, 7.477, 8.403], [0.394, 7.264, 10.453], [0.409, 1.646, 6.886], [4.815, 0.283, 9.59], [6.604, 5.672, 10.711], [0.547, 8.433, 6.574], [4.021, 0.007, 0.56], [5.664, 2.762, 10.039], [10.955, 0.112, 9.158], [7.093, 0.963, 7.993], [2.742, 5.402, 10.601], [2.326, 3.014, 5.006], [10.358, 8.954, 8.437], [8.28, 3.989, 8.849], [8.9, 5.648, 2.719], [8.517, 7.601, 11.203], [2.863, 7.311, 1.285], [11.237, 5.628, 7.996], [6.363, 0.564, 1.802]], "Zr": [[3.751, 1.795, 10.796], [4.402, 0.244, 2.615], [7.413, 3.645, 10.568], [2.566, 7.491, 10.722]]}}, "run_times": ["melt and quench on the learned potential PET-MAD-S 1.6 (with VASP's single points, to correct its pressure), 6 runs (96 to 101 atoms): 9,125 to 10,720 s each on 4 vCPUs (AMD EPYC).", "r²SCAN+rVV10 relaxation in VASP, 6 runs (96 to 101 atoms): 772 to 1,621 s each on 16 vCPUs (AMD EPYC, Intel Xeon).", "r²SCAN response to a field in VASP, 4 runs (96 to 101 atoms): 2,018 to 4,050 s each on 16 vCPUs (AMD EPYC, Intel Xeon).", "r²SCAN+rVV10 force constants in VASP, 4 runs (96 to 101 atoms): 965 to 2,725 s each on 16 vCPUs (AMD EPYC).", "r²SCAN+rVV10 elastic constants in VASP, 6 runs (96 to 101 atoms): 1,467 to 7,851 s each on 16 vCPUs (AMD EPYC, Intel Xeon).", "HSE06 levels in VASP, 4 runs (96 to 101 atoms): 465 to 1,408 s each on 16 vCPUs (AMD EPYC, Intel Xeon).", "r²SCAN optical spectrum in VASP, 4 runs (96 to 101 atoms): 1,032 to 2,309 s each on 16 vCPUs (AMD EPYC, Intel Xeon)."]}